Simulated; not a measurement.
{"formula": "PrGdAg2O4", "space_group": "P-3m1", "property": "magnetic ground state among collinear orders", "method": {"name": "r²SCAN", "program": "our DFT code", "known_error": "On compounds whose moments are Gd's in our tests, it told rightly whether a magnet has a net moment or is an antiferromagnet in 74 of 88, and gave a net moment to 14 of the 68 antiferromagnets. Its competing phases and elements may have used any of our builds. Put on one zero, their energies agreed within 0.13 meV per atom in nine of ten, but about one magnetic run in fifty ended in another state."}, "notes": ["The moments are spins alone, and a site's is that within a sphere whose radius is about 0.4 of its atom's shortest bond.", "Pr is calculated as trivalent, with its 4f electrons held in the core, so their moment and levels are left out. Its PAW file is pslibrary's, regenerated with an added f projector that was set by agreement with VASP.", "Pr's filled 4f level can really lie above the anions' bands, and narrow the gap greatly.", "The gap in r²SCAN is usually too narrow, unless a real 4f level lies inside it.", "The nearest spins form triangles, whose three spins can't all be opposed. So a non-collinear order, which this search leaves out, may be lower."], "caution": "Some of these results are doubtful; see the notes after them.", "values": {"magnetic_order_without_the_4f_moments_of_Pr": "antiferromagnetic", "kind_of_order_is_decided_in_this_method": true, "net_moment_without_the_4f_moments_of_Pr_μB_per_formula_unit": 0.0, "site_moments_without_the_4f_moments_of_Pr_μB": {"Gd": [6.87, -6.87]}, "list_of_orders": [{"order": "spins opposed in 2/3 of the Gd–Gd pairs at 3.67 Å, 2/3 at 6.36 Å and all at 12.42 Å", "energy_meV_per_magnetic_atom": -3.5}, {"order": "spins opposed in 2/3 of the Gd–Gd pairs at 3.67 Å, 2/3 at 6.36 Å and none at 12.42 Å", "energy_meV_per_magnetic_atom": -3.5}, {"order": "the ground state's order (spins opposed in 2/3 of the Gd–Gd pairs at 3.67 Å, 1/3 at 6.36 Å and none at 12.42 Å)", "energy_meV_per_magnetic_atom": -3.5}, {"order": "spins opposed in 1/3 of the Gd–Gd pairs at 3.67 Å, 2/3 at 6.36 Å and none at 12.42 Å", "energy_meV_per_magnetic_atom": -1.8}, {"order": "parallel spins", "energy_meV_per_magnetic_atom": 0}]}, "structure": {"cell": {"a": 3.671, "c": 12.418}, "sites": [["Ag", "2d", "1/3", "2/3", 0.2543], ["Pr", "1a", 0, 0, 0], ["Gd", "1b", 0, 0, 0.5], ["O", "2d", "1/3", "2/3", 0.0895], ["O", "2d", "1/3", "2/3", 0.4192]], "relaxed_in": "r²SCAN", "starting_structure": "a calculated one from the Open Quantum Materials Database"}, "ground_state": {"method": "r²SCAN", "program": "our DFT code", "energy_above_hull_meV_per_atom": 29}, "notes_on_the_results": {"notes": ["By their coarse meshes of k-points, the list's energies can be several meV off.", "Spins are opposed in 2/3 of the Gd–Gd pairs at 3.67 Å. The spins form (110) layers 1.8 Å apart, two up and two down.", "This is the lowest state found from six collinear starts. The list's distances and energies, per Gd, are from rougher runs with fewer k-points, on the structure relaxed from parallel spins. With the full k-points, and relaxed only where that promised a gain, this state lies 3.5 meV per Gd below parallel spins. Relaxing this order promised next to no gain, so its structure is the one to which the parallel start relaxed. The list leaves out further states, from 0.0 up."]}}